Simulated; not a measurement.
{"formula": "V3Ni7", "space_group": "C2/m", "property": "relaxed structure and formation energy", "method": {"name": "r²SCAN", "program": "dft", "known_error": "On magnetic metals in our tests, it missed measured formation enthalpies by 0.08 eV per atom and volumes by 2% on average. Its competing phases and elements may have used any of our builds. Put on one zero, their energies agreed within 0.13 meV per atom in nine of ten, but about one magnetic run in fifty ended in another state."}, "notes": ["A learned potential took the relaxation's first steps, and DFT finished it. No distortion of lower symmetry was looked for, except any that an order of spins or orbitals brings, so the crystal may be unstable against one.", "The hull is built from a list of measured and predicted phases of these elements, in the same method. Most of those were relaxed by a learned potential and then loosely by DFT, which in a few left the potential's cell as it was.", "In our tests the cohesive energies of 22 transition metals missed by 0.4 eV per atom on average, and a compound carries its elements' errors in proportion.", "The states at the Fermi level are averaged over about 0.1 eV.", "A label such as V1 counts that element's sites, in the structure's order.", "The formation energy is relative to bcc V and ferromagnetic fcc Ni.", "Our list of phases has no other structure of this formula, so none was compared.", "r²SCAN can give a metal moments that are too large, or that the real one lacks, and can choose the wrong order."], "values": {"formation_energy_eV_per_atom": -0.167, "energy_above_hull_meV_per_atom": 58, "cohesive_energy_eV_per_atom": 4.83, "band_gap_eV": 0.0, "states_at_fermi_level_per_eV_per_atom": 0.64, "unenhanced_sommerfeld_coefficient_mJ_per_K2_per_mol_of_atoms": 1.51, "density_g_per_cm3": 8.42, "volume_Å3_per_atom": 11.12, "magnetic_order": "ferromagnetic", "kind_of_order_is_decided_in_this_method": true, "net_moment_μB_per_formula_unit": 3.04, "dimensions_of_bonding": 3, "is_polar": false, "nearest_neighbours_Å": {"Ni–Ni": 2.45, "V–Ni": 2.47}, "neighbours": {"V1": "12 Ni (4 at 2.48, 6 at 2.49 and 2 at 2.52 Å) [cuboctahedron]", "V2": "10 Ni at 2.47 to 2.58 Å and 2 V at 2.54 Å [cuboctahedron]", "Ni1": "8 Ni (4 at 2.48 and 4 at 2.49 Å) and 4 V (2 at 2.52 and 2 at 2.53 Å) [cuboctahedron]", "Ni2": "5 V at 2.47 to 2.58 Å and 7 Ni at 2.49 to 2.58 Å [cuboctahedron]", "Ni3": "7 Ni at 2.45 to 2.52 Å and 5 V (2 at 2.49, 1 at 2.53 and 2 at 2.57 Å) [cuboctahedron]", "Ni4": "8 Ni at 2.45 to 2.58 Å and 4 V at 2.48 Å [cuboctahedron]"}, "lowest_mixture_of_other_formulas": [{"formula": "VNi2", "space_group": "Immm", "share_of_atoms": 0.6, "formation_energy_eV_per_atom": -0.226, "structure_is_from": "the Materials Project"}, {"formula": "VNi3", "space_group": "I4/mmm", "share_of_atoms": 0.4, "formation_energy_eV_per_atom": -0.223, "structure_is_from": "the Materials Project"}], "energy_above_that_mixture_meV_per_atom": 58}, "structure": {"cell": {"a": 12.798, "b": 3.506, "c": 5.043, "beta": 100.59}, "sites": [["V", "2a", 0, 0, 0], ["V", "4i", 0.2013, 0, 0.6131], ["Ni", "2c", 0, 0, 0.5], ["Ni", "4i", 0.1976, 0, 0.1001], ["Ni", "4i", 0.4027, 0, 0.7026], ["Ni", "4i", 0.4026, 0, 0.2022]], "relaxed_in": "r²SCAN", "before_relaxation": {"source": "a calculated one from the Alexandria database", "space_group": "C2/m", "cell": {"a": 12.957, "b": 3.513, "c": 5.105, "beta": 100.59}, "sites": [["V", "2a", 0, 0, 0], ["V", "4i", 0.2013, 0, 0.6122], ["Ni", "2c", 0, 0, 0.5], ["Ni", "4i", 0.1978, 0, 0.1012], ["Ni", "4i", 0.4021, 0, 0.7012], ["Ni", "4i", 0.4027, 0, 0.2033]]}}, "run_times": {"relaxation_and_ground_state": ["The learned potential PET-OMat, first guess at the structure, which DFT may not use (10 atoms): 19 s on 4 vCPUs (AMD EPYC).", "r²SCAN single point, 3 runs (10 atoms): from 15 s (100 k-points, spin-polarised) to 96 s (864 k-points, spin-polarised) on 4 vCPUs (Intel Xeon), summing to 2.1 min.", "r²SCAN single point, 17 runs (spin-polarised): from 12 s (10 atoms, 392 k-points, light settings) to 2.4 min (20 atoms, 420 k-points) on 16 vCPUs, summing to 13 min.", "r²SCAN relaxation (10 atoms, 360 k-points, spin-polarised, 6 steps): 5 s on one H100 GPU.", "r²SCAN relaxation, 2 runs (20 atoms, spin-polarised): 58 s (432 k-points, 4 steps) and 2.6 min (192 k-points, 5 steps) on 16 vCPUs (AMD EPYC).", "r²SCAN single point with band energies, 2 runs (10 atoms, 864 k-points, bands at 257 k-points, spin-polarised): 20 to 25 s each on 16 vCPUs (AMD EPYC).", "Together these used 4.7 vCPU-hours and 5 s of an H100."]}}